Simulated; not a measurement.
{"formula": "V3Fe", "space_group": "Fm-3m", "property": "optical response and colour of a metal", "method": {"name": "r²SCAN", "program": "dft", "known_error": "In our tests on 21 metals, its reflectance near 633 nm missed the measured one by 4 percentage points in the median, but by 19 to 28 in copper, TiN and AuAl₂, and in an earlier test by 38 in VN."}, "notes": ["The spectrum is that of independent particles, without local fields or spin–orbit coupling. The free electrons' damping isn't calculated, but taken as 0.1 eV. The transitions between bands are smeared by 0.1 eV, and their lifetimes, which would smooth peaks and dips, are left out.", "A reflectance is a flat surface's at normal incidence, and the colour is that of its mirror reflection in daylight. They and ε are means over polarisations. The film is free-standing and has that mean ε, and the sunlight is AM1.5G. The sphere is far smaller than the wavelength, and a value for a range is a mean over photon energy.", "These are the figures of the magnetic order that is given, and can change much with that order. The plasma energy and colour can be far off if the moments are false.", "The lowest plasmon is taken as the first energy at which ε₁ rises through zero with an ε₂ under 2, or under 5 if that zero is sharp. The strongest peak of energy loss can lie far higher. Over 8 eV ε₁ often grazes zero, so the plasmon can be many eV wide, and another zero could have counted. Its energy hasn't been tested against measurement.", "The remaining notes are on the crystal's structure and ground state.", "r²SCAN puts the magnetic metals Cr, Fe and Co too low in energy beside many of their compounds, so one that has been made can seem unstable, most of all where that element is among its competing phases.", "r²SCAN can give a metal moments that are too large, or that the real one lacks, and can choose the wrong order."], "caution": "The crystal's structure or ground state is in some doubt; see the notes after the results.", "structure": {"cell": {"a": 5.861}, "sites": [["V", "4a", 0, 0, 0], ["V", "8c", 0.25, 0.25, 0.25], ["Fe", "4b", 0.5, 0.5, 0.5]], "relaxed_in": "r²SCAN", "starting_structure": "a calculated one from the Open Quantum Materials Database"}, "values": {"unscreened_plasma_energy_of_free_electrons_eV": 4.97, "lowest_plasmon_eV": 10.3, "interband_onset_eV": null, "reflectance_percent": {"450 nm": 57, "550 nm": 65, "633 nm": 61, "650 nm": 62}, "permittivity_at_633_nm": {"ε1": 0.77, "ε2": 34}, "interband_ε2": {"0.5 eV": 63, "0.75 eV": 57, "1 eV": 51, "1.25 eV": 46, "1.5 eV": 41, "2 eV": 34, "3 eV": 21, "5 eV": 9.5}, "colour_CIELAB": {"L*": 84, "a*": -4, "b*": 4, "C*": 6}, "sunlight_absorbed_by_an_opaque_piece_percent": 36, "daylight_through_a_10_nm_film_percent": 12, "absorption_of_a_small_sphere_in_water_um2_per_um3": {"400 to 700 nm": 10, "700 to 1350 nm": 3.3}, "mean_interband_ε2_from_800_to_2500_nm": 51}, "ground_state": {"method": "r²SCAN", "program": "dft", "energy_above_hull_meV_per_atom": 23, "magnetic_order": "ferrimagnetic"}, "notes_on_the_results": {"notes": ["The mean ε₁ first rises through zero at 0.89 eV, but with an ε₂ of 55 that is too damped to count as a plasmon. The lowest zero that is sharp, or has little loss, is the plasmon at 10.30 eV.", "Up to 8 eV, the mean ε₂ of the transitions between bands has a local peak of 25 at 4.0 eV. It is already over 1 at 0.3 eV, the lowest energy that is looked at, so no onset is given. A clear window, in which it stays under 1 just above the plasmon, is looked for only where the plasmon lies under 5 eV.", "The absorption of a small sphere of it in water has no strong, clear peak between 0.5 and 5 eV, but rises to 39 μm² per μm³ by 5 eV. The sphere's plasmon needs ε₁ near −3.5 and a small ε₂.", "The remaining notes are on the crystal's structure and ground state.", "The crystal lies 23 meV per atom above another structure of this formula, one built by analogy with a form of Mn₃Fe, in space group P4/mmm.", "Another structure of this formula, one from the Materials Project in space group Pm-3n, lies 10 meV per atom below the crystal."]}, "run_times": {"this_property": ["r²SCAN single point with independent-particle optics (4 atoms, 16×16×16 k-mesh, 66 bands, k·p interpolation between the k-points, spin-polarised): 62 s on 4 vCPUs (AMD EPYC)."]}}